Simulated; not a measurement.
{"formula": "K2PuO2F4", "space_group": "C2/m", "property": "refractive index and optical absorption", "method": {"name": "r²SCAN by independent particles, moved to HSE06's gap, without excitons, local fields, phonons or spin–orbit coupling", "program": "dft", "known_error": "We have no test on magnets, and in our tests on 54 other crystals with direct gaps over 1.2 eV, it missed the refractive index measured below the gap by 3% on average."}, "notes": ["Spin–orbit coupling, which is left out, splits a partly filled f shell, and may change the gap and this spectrum markedly.", "The onsets share the error of HSE06's gap. We have no test on such magnets, and in our tests on four magnetic dioxides of actinides HSE06 missed the measured gap by 0.3 eV on average.", "Coordinates of k are in the reciprocal axes of the conventional cell.", "The remaining notes are on the crystal's structure and ground state.", "A partly filled 5f shell has several states in r²SCAN, and a calculation can end in one that is up to 0.1 eV per atom above the lowest, with another gap and another ranking of the magnetic orders.", "r²SCAN puts the filled 5f levels of plutonium too high and the empty ones too low, so the real gap may be much wider than r²SCAN's, as it was by 1.5 to 2 eV in our tests of three dioxides.", "r²SCAN can choose the wrong magnetic order, or give one to a crystal that really has none."], "caution": "Some of these results are doubtful; see the notes after them.", "structure": {"cell": {"a": 10.261, "b": 6.321, "c": 4.498, "beta": 91.41}, "sites": [["K", "4i", 0.34, 0, 0.6978], ["Pu", "2a", 0, 0, 0], ["O", "4i", 0.127, 0, 0.2717], ["F", "8j", 0.1056, 0.262, 0.7903]], "relaxed_in": "r²SCAN", "starting_structure": "a calculated one from the Alexandria database"}, "values": {"refractive_index_at_long_wavelengths": 1.6, "electronic_permittivity": 2.57, "refractive_index_at_589_nm": 1.62, "refractive_index_at_589_nm_by_polarisation": {"at 41° from c": 1.52, "along b": 1.56, "at 43° from a": 1.77}, "birefringence_at_long_wavelengths": 0.233, "birefringence_at_589_nm": 0.243, "abbe_number": 51, "onset_of_direct_absorption_at_1_per_μm_eV": 4.02, "onset_above_band_gap_eV": 0.08, "onset_of_direct_absorption_at_10_per_μm_eV": 6.19, "direct_absorption_at_589_nm_per_μm": 0, "efficiency_of_an_ideal_solar_cell_0.5_μm_thick_by_direct_absorption_percent": 0.0}, "ground_state": {"method": "r²SCAN", "program": "dft", "energy_above_hull_meV_per_atom": 17, "magnetic_order": "ferromagnetic", "kind_of_order_is_decided_in_this_method": false}, "notes_on_the_results": {"notes": ["Every transition is moved up by 2.32 eV, which makes the least direct gap 4.02 eV, as in HSE06. The band gap in HSE06 is 3.94 eV, and without phonons nothing is absorbed between the two.", "The transition across r²SCAN's least direct gap, at the zone-boundary point k = (1, 0, 0), is forbidden or nearly so: its Kane energy 2|p|²/m is under 0.01 eV. No transition at that point up to 3.0 eV higher has a mean Kane energy of 1 eV.", "Some polarisation reaches 1 per μm at 4.02 eV, and each has done so by 5.81 eV. But they don't all reach it at once until 6.02 eV.", "Up to 11 eV, the mean ε₂, smoothed by 0.1 eV, has 5 peaks, of which the lowest in energy and the most prominent are 0.88 at 6.3 eV, 2.3 at 6.9 eV, 2.4 at 7.9 eV and 1.7 at 8.8 eV.", "The shift exceeds the gap that it corrects, so the strength of the absorption near the edge is uncertain. Where that absorption is strong, the index is uncertain too, even at long wavelengths. In a magnet one shift for all transitions is crude, and those within an ion's own shell, which colour many such crystals, are missing. With Pu, spin–orbit coupling could lower the edge by anything from almost nothing to about 1.2 eV, and no value from this spectrum is corrected for that. If p, d or f levels of Pu form a band edge, spin–orbit coupling mixes them, which can brighten a weak or forbidden transition, though not one that parity forbids, and can shrink the spread between polarisations. r²SCAN misplaces the f levels of Pu, so the transitions from or to them are unreliable.", "The remaining notes are on the crystal's structure and ground state.", "The ground state's moments on plutonium are the spins alone, without the orbital moments that spin–orbit coupling brings. The real moments on plutonium, and their order, may be quite different, or they may vanish.", "The magnetic order is undecided, since the lowest states are too close to rank with confidence."]}, "run_times": {"this_property": ["HSE06 single point with band energies, 2 runs (9 atoms, 50 k-points, bands at 4 k-points, spin-polarised): 89 s to 2.2 min each on 16 vCPUs (Intel Xeon).", "PBEsol+U single point, 3 runs (9 atoms, 30 k-points, spin-polarised): 12 to 32 s each on 4 vCPUs (Intel Xeon), summing to 65 s.", "PBEsol+U search for the lowest filling of the orbitals (9 atoms, 30 k-points, spin-polarised, light settings): 76 s on 4 vCPUs (Intel Xeon).", "r²SCAN single point with independent-particle optics, 2 runs (9 atoms, 252 k-points, spin-polarised): 34 s (1 k-point for the optics, 27 empty bands) and 2.0 min (43 empty bands, k·p interpolation between the k-points) on 16 vCPUs (Intel Xeon).", "Together these used 1.8 vCPU-hours."]}}